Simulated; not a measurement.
{"material": "Fm-3m BaF₂(110) on P4₂/mnm RuO₂(100)", "what": "A dielectric film's permittivity, and the inverse capacitance of its ideal interface, calculated in r²SCAN+rVV10", "check_against_measurements": "The interface capacitance from this method failed its check against measurements, so it is only an ideal, abrupt interface's and shouldn't be taken for a real device's. On six measured capacitors it did worse than guessing, being about 60 m²/F too low for two of amorphous Al₂O₃, for which sapphire stood in, and from 7 too low to 9 too high for the others. The permittivities were far better than guessing, but also missed the bars that were set beforehand: the static one through a few crystals with soft modes, and the electronic one narrowly.", "cell": {"method": "Both lattices are from r²SCAN+rVV10 in VASP, and the electrode is strained to fit the film. This is the pair's smallest fit, whose faces needn't be those that would grow. The learned potential PET-MAD, with D3's dispersion, relaxed 32 placings and chose the endings and how the two lie. r²SCAN+rVV10 in our DFT code then relaxed the stack to 0.01 eV/Å, within any symmetry that it nearly had, and with the electrode's last 3 Å held where that potential left it. The DFT runs have no spin. It wasn't searched for unstable modes, and nothing tests whether the two would react.", "film": {"bulk_lattice_lengths_A": [6.155, 6.155, 6.155], "atoms": 30, "thickness_between_outer_atoms_A": 19.8, "plane_at_the_interface_before_relaxing": "1 Ba and 2 F"}, "electrode": {"bulk_lattice_lengths_A": [4.469, 4.469, 3.11], "atoms": 36, "thickness_between_outer_atoms_A": 13.2, "plane_at_the_interface_before_relaxing": "2 O", "strain_in_the_plane": "−1.1% and −2.6%"}, "shortest_distance_across": "2.35 Å, from the electrode's Ru to the film's F"}, "definitions": "The permittivity is along the film's normal. For a film of thickness t, 1/C per area is t/(ε ε₀) plus this one interface's inverse capacitance, and a capacitor's other interface adds its own. t counts from where the film would begin if all its atoms had the density of its middle, and each Å by which that plane is moved into the film adds 11.29/ε m²/F. A negative value only means that the film acts thinner than t. The added oxide thickness is the same quantity in Å of SiO₂. The electrode's imperfect screening is included. A small part of that, the Fermi level's rise within its bands, was worked out from its levels outside the program. Here t counts from 0.53 Å above the electrode's highest atom. Our DFT code's own output counts t from the input's dielectric_boundary, midway between the two sides, and lacks that small part, so it prints another value.", "with_relaxed_ions": {"method": "r²SCAN+rVV10, on 6×4 k-points with 0.15 eV of Gaussian smearing. A charged sheet over the film draws in 3×10¹² electrons per cm², and the values come from a straight line through the potential's change in the film. The ions relax in its field, at 0 K, with the film free along its normal and in shear but clamped in its plane. Constant forces cancel those that the first relaxation left.", "program": "Our DFT code (PAW, 500 eV)", "known_error": "The permittivity was a median of 4% from measurements at room temperature, on 39 crystals, but four of the five measured above 30 came out 18 to 110% too high. The inverse capacitance failed its check, and in trials on about 40 stacks a thicker film, a tighter relaxation or an electrode's finer k-mesh moved it by up to 0.8 m²/F, but for one that then fell into another structure.", "warnings": ["Some of these results are doubtful; see the notes after them."], "errors_from_the_lines_bend_and_any_leak_alone": {"permittivity": 0.09, "inverse_capacitance_m2_per_F": 0.2}, "static_permittivity": 7.42, "inverse_interface_capacitance_m2_per_F": -2.1, "added_oxide_thickness_A": -0.7, "notes_on_the_results": {"warnings": ["The gate stack's results may be inaccurate because the permittivity varies by 1.2% near the middle of the film. Use a thicker film of one material."]}}, "with_frozen_ions": {"method": "r²SCAN+rVV10, on 6×4 k-points with 0.15 eV of Gaussian smearing. A charged sheet over the film draws in 3×10¹² electrons per cm², and the values come from a straight line through the potential's change in the film. The ions are frozen.", "program": "Our DFT code (PAW, 500 eV)", "known_error": "The permittivity was 5% too high on average, against 36 measured crystals. This inverse capacitance wasn't compared with measurements. A k-mesh twice as fine moved it by up to 0.3 m²/F on ten electrodes. VASP repeated it within 0.5 on five of the six stacks that had a value in both codes.", "errors_from_the_lines_bend_and_any_leak_alone": {"permittivity": 0.002, "inverse_capacitance_m2_per_F": 0.04}, "electronic_permittivity": 2.3, "inverse_interface_capacitance_m2_per_F": 1.6, "added_oxide_thickness_A": 0.5}, "bulk_crystal": {"method": "The dielectric response of the film's bulk crystal in r²SCAN+rVV10, along the film's normal, at 0 K and in a fixed cell", "program": "our DFT code", "known_error": "Against measurements, the electronic value was 5% too high on average (41 crystals). The static one was a median of 5% off (43), but up to 60% too high where a mode is soft, and over three times too high in rutile.", "pressure_at_this_lattice_GPa": 0.2, "static_permittivity": 7.33, "electronic_permittivity": 2.3}, "structure": {"about": "As relaxed above. The first 30 atoms are the film's.", "cell_in_the_plane_A": [[4.352, 0.0], [0.0, 6.155]], "symbols": "Ba F F Ba F F Ba F F Ba F F Ba F F Ba F F Ba F F Ba F F Ba F F Ba F F O Ru O O Ru O O Ru O O Ru O O Ru O O Ru O O Ru O O Ru O O Ru O O Ru O O Ru O O Ru O", "positions_A": "2.13 3.08 40.31; -0.04 4.51 40.38; -0.04 1.64 40.38; 4.31 0.00 38.33; 2.13 1.55 38.25; 2.13 4.60 38.25; 2.13 3.08 36.06; 4.31 4.62 36.10; -0.04 1.53 36.10; -0.05 0.00 33.91; 2.13 1.54 33.89; 2.13 4.61 33.89; 2.13 3.08 31.71; -0.05 4.62 31.73; -0.05 1.54 31.73; -0.05 0.00 29.55; 2.13 1.54 29.53; 2.13 4.61 29.53; 2.13 3.08 27.33; -0.05 4.61 27.38; -0.05 1.54 27.38; 4.30 6.15 25.24; 2.12 1.54 25.14; 2.12 4.61 25.14; 2.11 3.08 22.85; 4.30 4.54 23.12; 4.30 1.61 23.12; 4.15 6.15 21.14; 2.17 1.50 20.61; 2.17 4.65 20.61; 3.07 4.61 6.00; 3.67 6.15 6.92; 0.29 4.61 7.77; 2.45 6.15 8.36; 1.56 4.61 9.22; 0.66 6.15 10.07; 2.83 4.61 10.66; 3.72 6.15 11.52; 0.28 4.61 12.36; 2.45 6.15 12.96; 1.55 4.62 13.80; 0.64 6.15 14.64; 2.82 4.62 15.28; 3.74 0.00 16.12; 0.34 4.60 16.87; 2.50 0.00 17.64; 1.47 4.55 18.38; 0.61 6.15 18.93; 3.07 1.54 6.00; 3.67 3.08 6.92; 0.29 1.54 7.77; 2.45 3.08 8.36; 1.56 1.54 9.22; 0.66 3.08 10.07; 2.83 1.54 10.66; 3.72 3.08 11.52; 0.28 1.54 12.36; 2.46 3.08 12.96; 1.55 1.53 13.80; 0.64 3.08 14.63; 2.82 1.53 15.28; 3.75 3.08 16.08; 0.34 1.55 16.87; 2.54 3.08 17.60; 1.47 1.60 18.38; 0.53 3.08 19.21"}, "run_times": ["structure search with the learned potential PET-MAD and D3 (66 atoms): 153 s on 16 vCPUs (AMD EPYC).", "r²SCAN+rVV10 relaxation of the stack in our DFT code (66 atoms): 217 s on 16 vCPUs (AMD EPYC).", "r²SCAN+rVV10 gating of the stack with frozen ions in our DFT code (66 atoms): 247 s on 16 vCPUs (AMD EPYC).", "r²SCAN+rVV10 gating of the stack with relaxed ions in our DFT code (66 atoms): 761 s on 16 vCPUs (AMD EPYC).", "r²SCAN+rVV10 dielectric response of the bulk crystal in our DFT code (3 atoms): 16 s on 16 vCPUs (AMD EPYC)."]}